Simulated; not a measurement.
{"formula": "Sn2S3", "space_group": "Pnma", "property": "relaxed structure and ground state", "method": {"name": "rev-vdW-DF2", "program": "VASP 6.6.1", "in_general": "The crystal is relaxed with density functional theory in VASP, a plane-wave PAW code, using rev-vdW-DF2, a nonlocal van der Waals functional, with spin. DFT starts from a learned potential's guess (PET-MAD or PET-OMat) where that lies near the starting structure, and from the starting structure too where the guess goes far. A few collinear magnetic orders are tried wherever a moment survives, and the relaxation keeps the starting symmetry unless such an order lowers it. All this is at 0 K, for perfectly ordered crystals, without zero-point energy, spin–orbit coupling or a Hubbard U. VASP gives the energies, forces and stresses, and our own optimiser moves the atoms and the cell, with the stress corrected for the finite cutoff."}, "structure": {"cell": {"a": 8.886, "b": 3.801, "c": 14.008}, "sites": [["Sn", "4c", 0.0096, 0.25, 0.169], ["Sn", "4c", 0.1665, 0.25, 0.552], ["S", "4c", 0.0187, 0.25, 0.3919], ["S", "4c", 0.1581, 0.25, 0.9936], ["S", "4c", 0.2904, 0.25, 0.714]], "relaxed_in": "rev-vdW-DF2", "starting_structure": "a measured one from the Crystallography Open Database", "before_relaxation": {"space_group": "Pnma", "cell": {"a": 8.878, "b": 3.751, "c": 14.02}, "sites": [["Sn", "4c", 0.0149, 0.25, 0.1694], ["Sn", "4c", 0.1649, 0.25, 0.552], ["S", "4c", 0.0195, 0.25, 0.3936], ["S", "4c", 0.1612, 0.25, 0.9952], ["S", "4c", 0.2863, 0.25, 0.7125]]}}, "values": {"volume_Å3_per_atom": 23.66, "density_g_per_cm3": 4.68, "formation_energy_eV_per_atom": -0.486, "band_gap_eV": 0.49, "least_direct_gap_eV": 0.56, "magnetic_order": "none"}, "measured": ["Measured at an unlisted temperature: a = 8.878 Å, b = 3.751 Å and c = 14.020 Å (Kniep et al., Acta Crystallographica B, 1982; COD 9011236). The relaxed volume is 1.3% larger. In the measured cell, the relaxed fractional coordinates put every atom within 0.05 Å of its measured place."], "notes_on_the_results": {"notes": ["Relaxed Sn₂S₃: space group Pnma, 20 atoms in the primitive cell, 23.66 Å³ per atom, 4.68 g/cm³", "Neighbours: Sn1 has 6 S at 2.68 to 3.32 Å [2 more S at 3.66 Å]. Sn2 has 6 S at 2.52 to 2.63 Å [SnS₆ octahedron, angles 87 to 94°]. S1 has 4 Sn (1 at 2.60, 2 at 2.63 and 1 at 3.12 Å). S2 has 5 Sn (2 at 2.59, 1 at 2.79 and 2 at 3.32 Å). S3 has 3 Sn (1 at 2.52 and 2 at 2.68 Å). The shortest Sn–Sn distance is 3.80 Å.", "The strongest bonds, judged by their lengths, form chains, and the shortest contact between those is Sn–S at 3.12 Å.", "Formation energy: −0.486 eV per atom, from grey Sn (space group Fd-3m) and orthorhombic S₈ (space group Fddd).", "Magnetism: no moments survive from a start with parallel spins.", "Band gap (rev-vdW-DF2): 0.49 eV, indirect, from a point near k = (0.12, 0.01, 0.09) to the zone-boundary point k = (0, 0.5, 0.5). The least direct gap is 0.56 eV, at a point near k = (0.01, 0, 0.4). Here k is in the reciprocal axes of the conventional cell."]}, "run_times": {"this_calculation": ["VASP, rev-vdW-DF2 single point (20 atoms, 12 k-points, spin-polarised, light settings): 1.8 min on 32 vCPUs (AMD EPYC).", "The learned potential PET-OMat, finite-difference Hessian to precondition DFT's relaxation, 2 runs (20 atoms): 9 to 10 s each on 4 vCPUs (Intel Xeon).", "VASP, rev-vdW-DF2 relaxation, 2 runs (20 atoms): 5.2 min (48 k-points, 4 steps) and 7.9 min (20 k-points, 6 steps) on 32 vCPUs.", "VASP, rev-vdW-DF2 single point with band energies (20 atoms, 48 k-points, bands at 148 k-points): 10 min on 32 vCPUs (Intel Xeon).", "Together these used 13 vCPU-hours."]}}